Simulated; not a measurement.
{"material": "amorphous Sb₃₅As₂₀Sn₁₅Se₃₀", "nominal_atomic_percent": {"As": 20.0, "Sb": 35.0, "Se": 30.0, "Sn": 15.0}, "how_its_cells_were_made": "A learned potential (a NEP) cooled 6 melts of about 100 atoms (starting temperature 1200 K) at 0.7 to 2.1 K/ps, under 0.3 GPa, and another, PET-MAD, annealed them. VASP, in r²SCAN+rVV10 without spin, then relaxed each glass's atoms and volume at 0 K. The melts were cooled under a load, which was chosen to bring six trial glasses near their measured densities. So fast a quench leaves more disorder than a real glass has, and the composition may really crystallise or unmix.", "remarks": ["Some of these results are doubtful; see the notes after them."], "cell": "Number 2 of 5. One cell's values scatter about the glass's.", "atoms_in_the_cell": {"As": 20, "Sb": 36, "Se": 30, "Sn": 15}, "structure": {"method": "A learned potential's quench, last relaxed in r²SCAN+rVV10 by our DFT code.", "cubic_cell_side_angstrom": 14.3, "positions_angstrom": {"As": [[7.33, 11.3, 12.69], [0.97, 8.46, 12.95], [5.67, 3.36, 2.59], [9.08, 0.57, 7.32], [14.14, 6.62, 4.83], [9.59, 1.32, 9.61], [11.93, 6.12, 3.94], [0.36, 3.74, 3.05], [5.61, 1.22, 7.2], [6.91, 0.03, 3.55], [6.15, 13.4, 5.67], [12.2, 0.94, 1.84], [4.9, 0.13, 9.33], [5.03, 9.71, 5.03], [5.15, 12.06, 8.56], [6.43, 4.64, 0.61], [13.24, 8.65, 5.89], [13.3, 1.87, 3.79], [4.85, 3.62, 13.27], [5.01, 6.55, 1.27]], "Sb": [[7.09, 7.32, 7.82], [10.76, 3.12, 1.22], [4.38, 11.59, 11.07], [2.7, 3.79, 9.84], [6.9, 3.02, 11.64], [5.86, 9.33, 13.73], [9.36, 9.81, 11.88], [3.95, 12.18, 4.74], [3.13, 2.26, 6.87], [7.56, 12.43, 0.84], [11.49, 8.8, 3.82], [8.94, 12.22, 7.77], [9.0, 3.68, 8.51], [12.86, 5.13, 1.59], [5.09, 0.52, 13.51], [0.35, 5.33, 9.36], [0.35, 4.51, 6.45], [1.85, 0.99, 10.21], [0.61, 14.08, 4.25], [1.03, 4.95, 13.57], [0.85, 10.26, 4.93], [14.28, 0.81, 0.14], [11.31, 1.16, 5.86], [1.3, 8.19, 10.29], [1.6, 11.1, 13.12], [8.4, 11.41, 5.05], [6.89, 0.16, 11.16], [1.85, 2.85, 0.96], [12.64, 8.99, 12.92], [11.92, 3.84, 7.05], [4.67, 8.94, 7.58], [6.59, 7.43, 3.3], [6.09, 3.8, 9.02], [2.83, 12.69, 7.34], [3.57, 4.94, 2.96], [2.9, 8.33, 4.2]], "Se": [[2.86, 1.74, 4.27], [4.91, 12.41, 0.32], [13.76, 1.59, 11.22], [6.16, 6.22, 9.99], [11.33, 11.12, 7.63], [9.72, 2.97, 4.05], [11.18, 2.87, 12.81], [4.65, 9.03, 11.32], [8.31, 0.49, 14.17], [8.7, 6.02, 2.59], [13.11, 14.28, 7.53], [1.32, 10.58, 7.46], [1.38, 13.56, 1.81], [10.47, 11.69, 1.06], [6.51, 5.27, 6.15], [13.5, 11.94, 13.0], [8.26, 9.44, 9.53], [9.21, 8.87, 5.53], [7.45, 9.62, 2.17], [7.78, 7.56, 13.15], [2.93, 7.01, 7.23], [11.64, 6.53, 13.02], [10.32, 12.35, 11.14], [3.02, 9.58, 1.89], [10.08, 5.35, 10.12], [13.03, 8.94, 10.19], [2.57, 0.3, 12.68], [1.82, 11.4, 10.53], [12.67, 12.32, 4.41], [13.41, 8.88, 1.65]], "Sn": [[13.22, 11.68, 1.62], [4.57, 0.84, 2.34], [10.79, 13.74, 13.49], [10.31, 13.28, 3.47], [12.77, 11.93, 9.86], [3.89, 4.94, 5.89], [7.18, 2.45, 4.75], [1.45, 7.5, 1.27], [13.04, 4.57, 11.82], [10.44, 8.56, 8.07], [9.44, 8.21, 0.99], [3.48, 5.64, 11.97], [12.23, 1.8, 9.11], [9.21, 4.87, 12.61], [9.64, 5.37, 5.28]]}}, "density": {"method": "The volume that VASP's r²SCAN+rVV10 gave after the learned potential's quench.", "known_error": "It was about 4% under the measured density in 32 chalcogenide glasses and films.", "g_per_cm3": 5.7}, "thermal_conductivity": {"method": "Calculated by the harmonic theory of Allen and Feldman, in r²SCAN+rVV10 without spin, by our plane-wave PAW DFT code. That relaxed the cell's atoms again at its volume, to 0.003 eV/Å, and found its force constants by perturbation theory, at 300 eV and Γ. They were interpolated to 4×4×4 wavevectors. The long-ranged forces of the Born charges are left out in this cell, where the filled and empty levels at that k-point, which may be a defect's, lie within 0.5 eV, and the levels there are smeared by 0.05 eV. A mode's diffusivity sums its couplings to the others by the heat flux, and we gave that sum's delta function a Gaussian's standard deviation of 0.34 meV, which is four spacings of the lower half of the modes. The modes have Bose–Einstein statistics, and the structure is frozen at every temperature. Anharmonicity, the long free paths of sound waves, any electrons' heat and a film's interfaces are left out.", "known_error": "It usually reads low, and it failed its check on changes. For about 35 chalcogenide glasses and films at room temperature, it gave a median of about 0.75 of the measured value, and 0.6 to 1.15 for eight in ten. Most bulk selenides read about 0.7, as did Ge₂Sb₂Te₅, the best-measured film, while one laboratory's films and two Te-rich glasses mostly read high. It followed the changes among bulk Ge–Ga–Se glasses, but among like tellurides it did worse than assuming none. Other temperatures are unchecked, and many such glasses soften or crystallise below 600 K.", "at_300_k_w_per_m_k": 0.181, "along_x_y_and_z_at_300_k_w_per_m_k": [0.171, 0.187, 0.185], "by_temperature_w_per_m_k": {"100 K": 0.166, "150 K": 0.175, "200 K": 0.178, "250 K": 0.18, "300 K": 0.181, "400 K": 0.182, "500 K": 0.182, "600 K": 0.183}}, "notes_on_the_results": {"remarks": ["1 of the 6 melts showed Bragg peaks at first, and ended amorphous only when cooled again, faster.", "1 of the 6 melts ended with crystallites or stacked layers, and is left out."]}, "run_times": ["r²SCAN+rVV10 relaxation, perturbation theory and Allen–Feldman sums in our DFT code (101 atoms): 1,116 s on 16 vCPUs (AMD EPYC)."]}